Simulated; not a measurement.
{"formula": "CsMo3Se3", "space_group": "P6_3/m", "property": "phonon spectrum", "method": {"name": "harmonic phonons by finite displacements in r²SCAN+rVV10", "program": "Our DFT code for the forces and phonopy 4.13 for the interpolation, with our own scripts for the force constants and sums", "known_error": "In our tests of r²SCAN, 11 of 136 crystals with a measured structure had an imaginary mode, and in 7 crystals whose lowest mode was at 20i to 73i cm⁻¹, VASP's lay within 9 cm⁻¹ of it."}, "notes": ["The force constants are from frozen waves at 6 distinct wavevectors, on a superlattice that is at least 17 Å across.", "The k-mesh stands for a supercell 38 Å across, and not the 48 or more that we aim at in a metal, to keep within our limits on one calculation's memory and time.", "The electrons are smeared by 0.15 eV, which weakens any anomaly that comes from the Fermi surface.", "The zone's boundary is listed only where a wave doubles the cell.", "The dispersion's lines are in the reciprocal axes of the conventional cell, and run from Γ up to the wave that doubles the primitive cell. A point with * is interpolated, which is least sure for the lowest branches, and can make a real mode imaginary.", "A negative frequency is an imaginary one."], "caution": "Some of these results are doubtful; see the notes after them.", "structure": {"cell": {"a": 9.565, "c": 4.482}, "sites": [["Cs", "2c", "1/3", "2/3", 0.25], ["Mo", "6h", 0.0244, 0.1698, 0.25], ["Se", "6h", 0.3395, 0.2891, 0.25]], "relaxed_in": "r²SCAN+rVV10", "starting_structure": "a calculated one from the Materials Project"}, "values": {"has_imaginary_modes": null, "highest_frequency_cm-1": 317, "optical_frequencies_at_gamma_cm-1": null, "frequencies_at_zone_boundary_cm-1": null, "dispersion_cm-1": null, "density_of_states": null, "mean_frequency_cm-1": null, "zero_point_energy_meV_per_atom": null, "vibrational_entropy_J_per_K_mol_atoms": null, "isochoric_heat_capacity_J_per_K_mol_atoms": null}, "ground_state": {"method": "r²SCAN+rVV10", "program": "our DFT code", "energy_above_hull_meV_per_atom": 0, "magnetic_order": "none"}, "notes_on_the_results": {"notes": ["The imaginary modes weren't calculated again with more k-points, although too few can make one where the bands are steep.", "It isn't settled whether any mode is imaginary. The lowest calculated mode is 73i cm⁻¹ at Γ. It has 91% of its kinetic energy on Mo, and moves the atoms mostly along c. Mo moves furthest.", "This metal's bands cross so steeply that the k-mesh of its ground state shows a gap. In our test on such a metal, KMo₃Se₃, a strongly imaginary mode vanished with three times the k-points along its chains, so only the highest frequency counts as a value.", "The sums over the modes don't count as values, since they need every mode to be real, which is in doubt. With every imaginary mode, which is 0.2% of all, taken as a real one of the same size, the sums over the zone give a mean frequency of 169 cm⁻¹, a zero-point energy of 31.4 meV per atom, and at 298 K an entropy of 34.6 and a heat capacity of 23.4 J/(K·mol of atoms).", "It's calculated as a metal, without LO–TO splitting, so if the real crystal has a gap, the top of each band of modes may be too low.", "The remaining notes are on the crystal's structure and ground state.", "The ground state's bands, in r²SCAN+rVV10, touch or overlap only slightly, and that functional can close a real gap."]}, "run_times": {"this_property": ["Our DFT code, r²SCAN+rVV10 single point, 55 runs: from 16 s (14 atoms, 192 k-points) to 7.4 min (56 atoms, 48 k-points) on 16 vCPUs, summing to 1.9 h.", "phonopy, phonon spectrum and thermal properties from given force constants (14 atoms): 1 s on 4 vCPUs (AMD EPYC).", "phonopy, phonon density of states from given force constants (14 atoms): 1 s on 4 vCPUs (AMD EPYC).", "phonopy, phonon dispersion from given force constants (14 atoms): 1 s on 4 vCPUs (AMD EPYC).", "Together these used 31 vCPU-hours."]}}